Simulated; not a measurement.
{"formula": "Ti5CoNi4", "space_group": "P4/mmm", "property": "electric field gradients and quadrupole couplings", "method": {"name": "r²SCAN", "program": "our DFT code", "known_error": "In our tests on 74 crystals, none a known magnet or with a U, 83 quadrupole couplings lay typically 10% from the measured ones, but small ones can be far off, and in four salts with nearly degenerate d orbitals Fe's Mössbauer splittings were mostly 1.6 to 3 times too large."}, "notes": ["The gradients are for atoms at rest. Vzz is the tensor's principal value of largest size. A coupling is the size of eQVzz/h, for the isotope's tabulated quadrupole moment Q (Stone, IAEA, INDC(NDS)-0833, 2021). A site's number counts its element's sites in the structure's order.", "The gradients are those of the magnetic state, whose order, uneven filling of the orbitals or slight distortion can give a site a gradient or an asymmetry that the structure's symmetry forbids. Where it makes a site's atoms differ, the largest is given. An NQR line leaves out the hyperfine field of that order, which would split it.", "The remaining notes are on the crystal's structure and ground state.", "r²SCAN puts the magnetic metals Cr, Fe and Co too low in energy beside many of their compounds, so one that has been made can seem unstable, most of all where that element is among its competing phases.", "r²SCAN can give a metal moments that are too large, or that the real one lacks, and can choose the wrong order."], "caution": "Some of these results are doubtful; see the notes after them.", "structure": {"cell": {"a": 2.944, "c": 15.496}, "sites": [["Ti", "1a", 0, 0, 0], ["Ti", "2g", 0, 0, 0.2012], ["Ti", "2g", 0, 0, 0.4021], ["Co", "1d", 0.5, 0.5, 0.5], ["Ni", "2h", 0.5, 0.5, 0.0908], ["Ni", "2h", 0.5, 0.5, 0.3113]], "relaxed_in": "r²SCAN", "starting_structure": "a calculated one from the Alexandria database"}, "values": {"sites": {"Ti1": {"Vzz_1e21_V_per_m2": 0.91, "asymmetry": 0.0, "isotope": "49Ti", "quadrupole_coupling_size_MHz": 5.46, "highest_NQR_line_MHz": 1.17}, "Ti2": {"Vzz_1e21_V_per_m2": -0.11, "asymmetry": 0.0, "isotope": "49Ti", "quadrupole_coupling_size_MHz": 0.681, "highest_NQR_line_MHz": 0.146}, "Ti3": {"Vzz_1e21_V_per_m2": 0.61, "asymmetry": 0.0, "isotope": "49Ti", "quadrupole_coupling_size_MHz": 3.67, "highest_NQR_line_MHz": 0.787}, "Co": {"Vzz_1e21_V_per_m2": -0.2, "asymmetry": 0.0, "Vzz_axis": "along c", "isotope": "59Co", "quadrupole_coupling_size_MHz": 2.04, "highest_NQR_line_MHz": 0.436}, "Ni1": {"Vzz_1e21_V_per_m2": -1.43, "asymmetry": 0.0, "isotope": "61Ni", "quadrupole_coupling_size_MHz": 5.6, "highest_NQR_line_MHz": 2.8}, "Ni2": {"Vzz_1e21_V_per_m2": -0.83, "asymmetry": 0.0, "isotope": "61Ni", "quadrupole_coupling_size_MHz": 3.24, "highest_NQR_line_MHz": 1.62}}}, "ground_state": {"method": "r²SCAN", "program": "our DFT code", "energy_above_hull_meV_per_atom": 55, "magnetic_order": "ferrimagnetic", "kind_of_order_is_decided_in_this_method": false}, "notes_on_the_results": {"notes": ["By Löwdin's projections, Co's d orbitals hold 7.79 electrons, and dxy + dx²−y² − (dxz + dyz)/2 − dz² is −0.01, with z along the axis of Vzz. These counts move charge from anions to cations, so they compare only between sites with like neighbours, and to about 0.03 electron. A positive imbalance makes Vzz more positive, but uneven p orbitals, which aren't counted, often outweigh it.", "The gradient at Ni1 and Ni2 is less sure than the known error says. In our repeats of gradients over 0.3 × 10²¹ V/m² that passed our other checks, our DFT code's and VASP's sizes differed by over a quarter at 17 of 48 sites of Ni and 12 of 44 of Ir, against 4% of all others.", "At Ti1, Ti2, Ti3, Ni1 and Ni2, a coarser mesh of k-points may change the gradient by up to a quarter, or by 0.04 × 10²¹ V/m² where it is small.", "The remaining notes are on the crystal's structure and ground state.", "The magnetic order is undecided, since the lowest states are too close to rank with confidence."]}, "run_times": {"this_property": ["Our DFT code, r²SCAN single point with electric field gradients, 2 runs (10 atoms, spin-polarised): 77 s (1,350 k-points) and 2.3 min (3,136 k-points) on 16 vCPUs (AMD EPYC).", "Our DFT code, r²SCAN single point (10 atoms, 676 k-points, spin-polarised): 1.8 min on 4 vCPUs (AMD EPYC).", "Together these used 65 vCPU-minutes."]}}